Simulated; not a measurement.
{"formula": "Bi3In5S12", "space_group": "C2/m", "property": "pair of antisites", "of": {"defect": "Bi and In on each other's sites", "charge": 0}, "method": {"name": "r²SCAN supercell, relaxed in a fixed cell", "program": "dft", "known_error": "It wasn't checked against measurement; in seven tests a larger cell changed it by up to 0.34 eV, and may change it by more where the two atoms aren't neighbours or leave their sites."}, "notes": ["Two nearby atoms of unlike elements, from among Bi and In, were exchanged in a supercell of 120 atoms that repeats every 11.7 Å, and all atoms were relaxed in the fixed cell.", "Only the neutral defect was calculated, though in a crystal with a gap a charged one may cost less.", "An element's sites are numbered in the order in which the structure lists them.", "The values leave out spin–orbit coupling.", "The remaining notes are on the crystal's structure and ground state.", "With spin–orbit coupling a gap in r²SCAN is usually too narrow, so it needn't be nearer the real one than the gap without."], "caution": "The crystal's structure or ground state is in some doubt; see the notes after the results.", "values": {"energy_to_exchange_two_nearby_atoms_eV": 0.7}, "structure": {"cell": {"a": 33.419, "b": 3.892, "c": 14.47, "beta": 90.38}, "sites": [["Bi", "4i", 0.1345, 0, 0.4852], ["Bi", "4i", 0.3228, 0, 0.7699], ["Bi", "4i", 0.447, 0, 0.2904], ["In", "2a", 0, 0, 0], ["In", "2c", 0, 0, 0.5], ["In", "4i", 0.0698, 0, 0.2199], ["In", "4i", 0.2179, 0, 0.916], ["In", "4i", 0.3265, 0, 0.28], ["In", "4i", 0.4021, 0, 0.0059], ["S", "4i", 0.0057, 0, 0.3187], ["S", "4i", 0.0621, 0, 0.9015], ["S", "4i", 0.1144, 0, 0.6816], ["S", "4i", 0.1251, 0, 0.1029], ["S", "4i", 0.1931, 0, 0.3481], ["S", "4i", 0.2216, 0, 0.7372], ["S", "4i", 0.2277, 0, 0.0902], ["S", "4i", 0.3184, 0, 0.4591], ["S", "4i", 0.3376, 0, 0.1015], ["S", "4i", 0.397, 0, 0.6897], ["S", "4i", 0.4473, 0, 0.473], ["S", "4i", 0.4661, 0, 0.8946]], "relaxed_in": "r²SCAN", "starting_structure": "a calculated one from the Materials Project"}, "ground_state": {"method": "r²SCAN", "program": "dft", "energy_above_hull_meV_per_atom": 10, "magnetic_order": "none"}, "notes_on_the_results": {"notes": ["The cheapest pair is Bi3–In3 (4.66 Å), whose exchange takes 0.70 eV.", "The mean distance to the atoms that were nearest to each site goes from 2.79 to 2.59 Å with In on Bi3's site and from 2.57 to 2.73 Å with Bi on In3's site.", "The crystal's gap in r²SCAN is 1.65 eV, and the swap leaves no level deep in it, and no free electrons or holes.", "A learned potential (PET-OMat) gave DFT its first guesses, and found no other low minimum by pushing the atoms around this pair, leaving aside any in which it goes back. Also relaxed: Bi3–In5 (4.03 Å), 0.01 eV higher; Bi3–In6 (4.37 Å), 0.14 eV higher; Bi3–In2 (4.01 Å), 0.15 eV higher; Bi3–In4 (6.55 Å), 0.23 eV higher; Bi3–In1 (4.97 Å), 0.26 eV higher; Bi2–In3 (4.08 Å), 0.29 eV higher; Bi2–In5 (5.40 Å), 0.31 eV higher; Bi1–In5 (4.12 Å), 0.32 eV higher; Bi1–In3 (4.39 Å), 0.40 eV higher; Bi2–In2 (7.38 Å), 0.45 eV higher; Bi1–In2 (4.50 Å), 0.49 eV higher; Bi2–In6 (4.31 Å), 0.50 eV higher; and 5 more.", "The remaining notes are on the crystal's structure and ground state.", "The ground state's band edges weren't searched for again with spin–orbit coupling, so its gap with that may be too wide.", "Spin–orbit coupling narrows the gap in r²SCAN little, if at all. In our tests on such compounds of Pb, Bi or Po, that gap was typically 20 to 30% narrower than HSE06's, which may itself be too wide."]}, "run_times": {"this_property": ["The learned potential PET-OMat, relaxations of a supercell with an antisite pair (120 atoms, 18 defect positions): 2.0 min on 16 vCPUs (AMD EPYC).", "r²SCAN relaxation in a fixed cell, 18 runs (120 atoms, 4 k-points): from 7.2 min (5 steps) to 19 min (14 steps) on 16 vCPUs, summing to 3.0 h.", "r²SCAN single point, 39 runs: from 61 s (40 atoms, 18 k-points) to 11 min (120 atoms, 4 k-points, spin-polarised) on 16 vCPUs, summing to 3.3 h.", "r²SCAN single point (40 atoms, 12 k-points): 26 s on 4 vCPUs (Intel Xeon).", "Together these used 102 vCPU-hours.", "Its runs, timed or not, include those on the perfect crystal."]}}